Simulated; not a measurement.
{"formula": "Eu2Si", "space_group": "Pnma", "property": "magnetic moments under pressure", "method": {"name": "r²SCAN, from cells of slightly less and more volume with the shape and atoms relaxed, at 0 K", "program": "dft", "known_error": "In our tests of r²SCAN on three strongly magnetic metals, the net moment's fall with pressure was within 12% of the measured one in two of them, but three times too small in YFe₂, and in 29 crystals whose d ln m/d ln V was 1 or more, another meta-GGA found no magnetic order in half, and typically differed by a factor of two in the rest."}, "notes": ["The remaining notes are on the crystal's structure and ground state.", "r²SCAN puts Eu's filled 4f levels too high, which narrows the gap of a compound of divalent Eu or closes it, and its volume can be 5% too small.", "r²SCAN can choose the wrong magnetic order in a metal."], "caution": "The crystal's structure or ground state is in some doubt; see the notes after the results.", "structure": {"cell": {"a": 7.607, "b": 4.901, "c": 9.397}, "sites": [["Eu", "4c", 0.0256, 0.25, 0.1798], ["Eu", "4c", 0.1538, 0.25, 0.5759], ["Si", "4c", 0.246, 0.25, 0.8917]], "relaxed_in": "r²SCAN", "starting_structure": "a measured one from the Crystallography Open Database"}, "values": {"log_moment_slope_with_log_volume": -0.01, "hydrostatic_bulk_modulus_GPa": 30.5}, "ground_state": {"method": "r²SCAN", "program": "dft", "energy_above_hull_meV_per_atom": 0, "magnetic_order": "ferromagnetic"}, "notes_on_the_results": {"notes": ["With 2% less and more volume (steps of 0.02 in ln V), and the shape and atoms relaxed, in the same magnetic order, the pressure changes by +0.60 and −0.63 GPa, which is a bulk modulus of 30.5 GPa. Each 1% of volume changes a by 0.83%, b by 0.06% and c by 0.11%.", "The integral of the spin density's size, which is 4.83 μB per atom, changes by +0.03% when squeezed and by −0.03% when stretched, so d ln m/d ln V is −0.01. The net moment doesn't change.", "The remaining notes are on the crystal's structure and ground state.", "Its volume ends 5% smaller than in the measured structure from which it began, which is beyond the usual error."]}, "run_times": {"this_property": ["r²SCAN relaxation in a fixed cell, 8 runs (12 atoms, 240 k-points, spin-polarised): from 29 s (1 step) to 88 s (4 steps) on 16 vCPUs (AMD EPYC), summing to 7.0 min."]}}